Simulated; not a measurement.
{"formula": "La3Ni2Cu3", "space_group": "Cmcm", "property": "optical response and colour of a metal", "method": {"name": "r²SCAN", "program": "dft", "known_error": "In our tests on 21 metals, its reflectance near 633 nm missed the measured one by 4 percentage points in the median, but by 19 to 28 in copper, TiN and AuAl₂, and in an earlier test by 38 in VN."}, "notes": ["The spectrum is that of independent particles, without local fields or spin–orbit coupling. The free electrons' damping isn't calculated, but taken as 0.1 eV. The transitions between bands are smeared by 0.1 eV, and their lifetimes, which would smooth peaks and dips, are left out.", "A reflectance is a flat surface's at normal incidence, and the colour is that of its mirror reflection in daylight. They and ε are means over polarisations. The film is free-standing and has that mean ε, and the sunlight is AM1.5G. The sphere is far smaller than the wavelength, and a value for a range is a mean over photon energy.", "r²SCAN puts the filled d bands of Cu too high, so any transitions from them begin too low, in a true metal by some tenths of an eV. r²SCAN misplaces the f levels of La, so the transitions from or to them are unreliable.", "The lowest plasmon is taken as the first energy at which ε₁ rises through zero with an ε₂ under 2, or under 5 if that zero is sharp. The strongest peak of energy loss can lie far higher. Over 8 eV ε₁ often grazes zero, so the plasmon can be many eV wide, and another zero could have counted. Its energy hasn't been tested against measurement."], "values": {"unscreened_plasma_energy_of_free_electrons_eV": 2.72, "least_unscreened_plasma_energy_over_polarisations_eV": 2.18, "polarisation_of_plasmon_and_onset": "along a", "lowest_plasmon_eV": 11.29, "interband_onset_eV": null, "reflectance_percent": {"450 nm": 54, "550 nm": 56, "633 nm": 58, "650 nm": 59}, "permittivity_at_633_nm": {"ε1": -4.8, "ε2": 19}, "interband_ε2": {"0.5 eV": 82, "0.75 eV": 50, "1 eV": 41, "1.25 eV": 32, "1.5 eV": 25, "2 eV": 18, "3 eV": 11, "5 eV": 5.3}, "plasmonic_quality_−ε1/ε2_at_633_nm": 0.26, "colour_CIELAB": {"L*": 80, "a*": 0, "b*": 2, "C*": 2}, "sunlight_absorbed_by_an_opaque_piece_percent": 39, "daylight_through_a_10_nm_film_percent": 25, "width_of_hyperbolic_range_eV": 0.0, "absorption_of_a_small_sphere_in_water_um2_per_um3": {"400 to 700 nm": 18, "700 to 1350 nm": 5.1}, "mean_interband_ε2_from_800_to_2500_nm": 42}, "structure": {"cell": {"a": 4.041, "b": 10.656, "c": 15.728}, "sites": [["La", "4c", 0, 0.0971, 0.25], ["La", "8f", 0, 0.3669, 0.0894], ["Ni", "8f", 0, 0.3289, 0.6184], ["Cu", "4c", 0, 0.8026, 0.25], ["Cu", "8f", 0, 0.084, 0.0539]], "relaxed_in": "r²SCAN", "starting_structure": "a calculated one from the Alexandria database"}, "ground_state": {"method": "r²SCAN", "program": "dft", "energy_above_hull_meV_per_atom": 7, "magnetic_order": "none"}, "notes_on_the_results": {"notes": ["The free electrons' plasma energy is 2.72 eV (3.1 along a, 2.2 along b and 2.8 along c). The plasmon is given for light polarised along a, where the crystal conducts best. With the transitions between bands, the lowest plasmon lies at 11.29 eV, where that polarisation's ε₁ rises through zero and ε₂, with the free electrons' part, is 0.85.", "For light polarised along a, the ε₂ of the transitions between bands is already over 1 at 0.3 eV, the lowest energy that is looked at, so no onset is given. A clear window, in which it stays under 1 just above the plasmon, is looked for only where the plasmon lies under 5 eV.", "At 633 nm, depending on the polarisation, it reflects 64% along a, 54% along b and 57% along c, a contrast of 9 points by the unrounded values.", "The absorption of a small sphere of it in water has no strong, clear peak between 0.5 and 5 eV, but rises to 102 μm² per μm³ by 5 eV. The sphere's plasmon needs ε₁ near −3.5 and a small ε₂."]}, "run_times": {"this_property": ["r²SCAN single point with independent-particle optics (16 atoms, 192 k-points, 317 bands, k·p interpolation between the k-points): 79 s on 16 vCPUs (AMD EPYC)."]}}